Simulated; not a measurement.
{"formula": "BaMg3(CO3)4", "space_group": "R32", "property": "point defect", "of": {"defect": "Ba vacancy"}, "method": {"name": "r²SCAN supercell at one k-point, searched from several starting structures in PBEsol, corrected for its size, and set against HSE06's band edges", "program": "VASP 6.6.1, with our DFT code for the band edges and the permittivity, and pydefect 0.10.1 for the correction", "known_error": "This sort of defect wasn't checked systematically, but donors' levels deeper than 0.1 eV were 0.4 eV from measured ones on average, and anion vacancies' 0.6 eV, and localised holes were up to 0.8 eV too deep; formation energies were 0.5 eV off for Schottky and Frenkel pairs, nearly all in halides, and a like calculation of neutral oxygen vacancies was 0.8 eV off."}, "notes": ["Charges from +2 to −2 were calculated, in a supercell of 80 atoms whose images lie 9.6 Å apart. There, at one mean-value k-point, away from Γ, VASP relaxed 20 defect structures with PBEsol, and then, with r²SCAN, the best at each charge that the defect held. A relaxation stops, often at its first step in the second functional, once it is predicted to gain under 4 meV more in the first or 8 meV in the second, and that gain is counted. One that runs out of steps may have up to 50 meV left. The size correction (after Kumagai and Oba) uses a static permittivity of 8 to 20 by axis.", "The remaining notes are on the crystal's structure and ground state.", "The gap in r²SCAN is typically 20 to 30% too narrow, by our tests."], "caution": "Some of these results are doubtful; see the notes after them.", "structure": {"cell": {"a": 9.638, "c": 8.128}, "sites": [["Ba", "3a", 0, 0, 0], ["Mg", "9d", 0.5488, 0, 0], ["C", "3b", 0, 0, 0.5], ["C", "9e", 0.4496, 0, 0.5], ["O", "9e", 0.5854, 0, 0.5], ["O", "9e", 0.8659, 0, 0.5], ["O", "18f", 0.0121, 0.2164, 0.2007]], "relaxed_in": "r²SCAN", "starting_structure": "a calculated one from the Alexandria database"}, "values": {"host_band_gap_eV": 6.81, "stable_charges": [0, -1, -2], "further_charges_may_be_stable": true, "transition_levels": [{"charges": "0/-1", "above_valence_band_eV": null, "below_conduction_band_eV": null}, {"charges": "-1/-2", "above_valence_band_eV": 2.06, "below_conduction_band_eV": 4.75, "kind": "hole localised at the defect"}], "formation_energy_with_fermi_level_at_valence_band_top_eV": {"0": null, "-1": 3.01, "-2": 5.08}, "formation_energy_with_fermi_level_in_mid_gap_eV": -1.74, "growth_for_these_energies": {"favours_the_defect": "most", "chemical_potentials_from_elements_at_0_K_eV": {"Ba": -7.06}, "in_equilibrium_with": ["the phases into which the crystal would decompose, in its place", "O₂ gas at 1000 K and 1 bar", "solid BaCO₃ from the Materials Project", "solid CO₂ from the Materials Project"]}, "opposite_growth": {"chemical_potentials_from_elements_at_0_K_eV": {"Ba": -4.59}, "in_equilibrium_with": ["the phases into which the crystal would decompose, in its place", "elemental C", "solid BaCO₃ from the Materials Project", "solid MgCO₃ from the Materials Project", "solid MgO from the Materials Project"], "adds_to_formation_energy_eV": 2.47}, "unpaired_electrons": {"-1": 1, "-2": 0}, "capture_of_a_carrier": {"charge_before": -1, "captures": "electron", "zero_phonon_line_eV": 4.75, "relaxation_energy_eV": 1.35, "mean_phonon_energy_meV": 103, "huang_rhys_factor": 13.1, "classical_barrier_to_nonradiative_capture_eV": 2.14, "emission_peak_if_radiative_eV": 3.4, "emission_width_at_300_K_eV": 0.89}}, "ground_state": {"method": "r²SCAN", "program": "our DFT code", "energy_above_hull_meV_per_atom": 36, "magnetic_order": "none"}, "notes_on_the_results": {"notes": ["Aligned by the mean electrostatic potential, HSE06's valence-band top lies 0.93 eV below r²SCAN's, and its conduction-band bottom 0.43 eV above r²SCAN's, whose gap is 5.46 eV with the supercell's settings. Unless it is said below, a deep level stays put while those edges move, so its depth changes by that edge's shift.", "The level (0/−1) isn't given: a further hole may well be held like the one before it, but this method can't show how deeply. At the level (−1/−2) the hole is localised on a pair of O that were 2.24 Å apart. Its energy is taken from the orbital that it empties, in the distorted cell with that orbital filled, since r²SCAN would spread it out, and moves with the valence-band top from r²SCAN to HSE06. It isn't known whether the defect can turn positive.", "At a charge of −2, its 6 nearest O (at first 2.60 Å away) move about 0.1 Å inwards, and its 6 nearest C (at first 3.13 Å away) move about 0.1 Å inwards. At a charge of −1 the defect has the localised hole. It is shared by two O, which close from 2.24 to 2.12 Å and hold 62% and 27% of its orbital.", "At a charge of 0 it or the atoms near it can rearrange, but the best such structure that was found misses being stable by 0.54 eV where it comes nearest: one O atom nearby moves 2.1 Å towards the site, and then has 1 C at 1.23 Å, while 2 other O atoms move 1.1 to 2.0 Å, and two O have formed a bond of 1.49 Å.", "These energies put the crystal 36 meV per atom above its competing phases of other formulas, so it is taken as level with them, which narrows the chemical potentials' range or fixes them.", "At a charge of −1 the defect can capture an electron from the conduction-band bottom, which frees 4.75 eV. The atoms then move, by 2.4 amu^½ Å in mass-weighted distance, and give 1.35 eV to phonons, so the emission peaks at 3.40 eV. Of that relaxation, 0.44 eV is the correction for the cell's size, mostly for the ions' polarisation beyond it. The motion and its forces are only those within the cell. By the forces that set off that motion, the phonons' mean energy is 103 meV, and so the Huang–Rhys factor is 13. That makes the band 0.88 eV wide at half its height in the cold, and 0.89 eV at 300 K. The two states' parabolas cross 2.1 eV up, which is the classical barrier to capture without light. Any error in HSE06's gap passes into these energies. Stiff modes rule the phonons' mean energy, so the Huang–Rhys factor is a lower bound. The electron is taken from its band's edge, though by this method it first traps itself in this crystal, by 1.82 eV, which would lower the zero-phonon line by as much. In our tests in GaN, this method's emission peaks were 0.15 to 0.9 eV too low.", "At a charge of +2 at least one starting structure didn't settle, or rearranged the whole cell, and is left out. At a charge of 0 or above, the vacancy's holes can bond the anions around it in many ways. So further starting structures brought those anions together, or moved one towards the empty site. The most promising new structures, if any, were also relaxed in r²SCAN, and count where it finds them clearly lower. A still lower one isn't ruled out.", "These further numbers aren't settled. By r²SCAN's own states, at +2, +1, 0, −1 and −2, without the trapped one, (0/−2) lies 0.87 eV above the valence-band top, and the metastable (0/−1) lies 1.12 eV above the valence-band top. A carrier in a wide orbital is counted from its band edge there, and moves with it from r²SCAN to HSE06. The energy of so spread a hole depends on the cell. At its one k-point, the perfect crystal's highest filled level lies 0.06 eV below the valence-band top.", "With the Fermi level at the valence-band top, Mg on Ba's site and a distant vacancy of Mg together cost 1.0 eV less, so there this vacancy may turn into such a pair. By this method a hole also traps itself in the perfect crystal, by 1.21 eV, so no more than the rest of its depth binds it to the defect.", "These numbers aren't settled, and are only for information. With the Fermi level at the valence-band top, the formation energy came out at 2.79 eV or less at a charge of 0. A bound isn't a run's energy, but that of the next charge with a weakly bound carrier added.", "O₂ is taken as no richer than at 1000 K and 1 bar, and all else is at 0 K. With the Fermi level less than 4.28 eV below the conduction-band bottom its energy is below zero, so it would form until it had pushed the Fermi level back.", "The size correction reaches 1.5 eV, so the energy at a charge of −2 is less sure. Only the nearest neighbours are listed, so longer bonds may be left out. HSE06 often makes so wide a gap too narrow, by a few tenths of an eV or, in the widest, by over 2 eV, so levels may lie further from one edge or both than is given, and one just inside the true gap may be missed. The edges' error also passes into the formation energies of charged states, and of those with a shallow or localised carrier."]}, "run_times": {"this_property": ["Our DFT code, r²SCAN single point (20 atoms, 54 k-points): 11 s on 4 vCPUs (AMD EPYC).", "Our DFT code, HSE06 single point with band energies (20 atoms, 3×3×3 k-mesh, bands at 4 k-points): 45 s on 16 vCPUs (AMD EPYC).", "Our DFT code, r²SCAN single point with band energies (20 atoms, 100 k-points, bands at 4 k-points): 13 s on 4 vCPUs (AMD EPYC).", "Our DFT code, r²SCAN DFPT Γ-point phonons, permittivity and Born charges with their ground state (20 atoms, 54 k-points, further k-points of its own for the field's response): 33 s on 16 vCPUs (AMD EPYC).", "pydefect, finite-size charge corrections, 23 runs: 2 to 3 s each on 4 vCPUs, summing to 53 s.", "Its runs, timed or not, include those on the perfect crystal, and any on an element, but not those behind its hull of competing phases."]}}